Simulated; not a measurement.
{"formula": "Hg3AsSe4I", "space_group": "P6_3mc", "property": "lattice thermal conductivity", "of": {"temperature_K": 600}, "method": {"name": "the phonons' Boltzmann equation with three-phonon, four-phonon and isotope scattering, and wave-like tunnelling between branches, on forces from r²SCAN+rVV10", "program": "The DFT code, phono3py 4.13 and FourPhonon 1.3, with our own scripts for the force constants", "known_error": "In our tests near 300 K, some in PBEsol, crystals that were too anharmonic for this method or had imaginary modes came out at 0.3 to 4 times the measured value."}, "notes": ["An element's sites are numbered in the order in which the structure lists them.", "Wavevectors q are in the reciprocal axes of the conventional cell.", "The values leave out spin–orbit coupling.", "The remaining notes are on the crystal's structure and ground state.", "The gap in r²SCAN+rVV10 is typically 20 to 30% too narrow, by our tests.", "With spin–orbit coupling a gap in r²SCAN+rVV10 is usually too narrow, so it needn't be nearer the real one than the gap without."], "caution": "Some of these results are doubtful; see the notes after them.", "values": {"conductivity_W_per_m_K": null}, "structure": {"cell": {"a": 7.75, "c": 9.986}, "sites": [["Hg", "6c", 0.4965, 0.5035, 0], ["As", "2a", 0, 0, 0.011], ["Se", "2b", "1/3", "2/3", 0.1381], ["Se", "6c", 0.1509, 0.8491, 0.3788], ["I", "2b", "1/3", "2/3", 0.7211]], "relaxed_in": "r²SCAN+rVV10", "starting_structure": "a measured one from the Crystallography Open Database"}, "ground_state": {"method": "r²SCAN+rVV10", "program": "dft", "energy_above_hull_meV_per_atom": 0, "magnetic_order": "none"}, "notes_on_the_results": {"notes": ["The conductivity isn't settled, since in displacements as large as thermal motion's at 600 K the cubic forces are 30.3% of the harmonic ones, and we trust force constants of the lattice at rest only up to 30%. The fitted force constants give no imaginary phonon.", "Its phonons' widths are on average 19.8% of their frequencies, counting none as over 100%, where we trust this perturbation theory only up to 8%. Without four-phonon scattering, whose calculated rates are unsure once they are so high, the mean width would be 9.7%. The solution itself came to 0.24 W/(m K), as a mean over directions. That and the figures below may be far off, and count as no values. In our tests, crystals that were too anharmonic mostly came out at 0.4 to 0.9 times their measured conductivities, but CuI at 4 times. The force constants were fitted to the forces in 78 randomly displaced supercells, with Born charges found by perturbation theory with r²SCAN.", "By direction, the solution came to 0.28 W/(m K) in the plane of a and b, and 0.14 along c.", "The heat capacity is 1.42 MJ/(m³ K). In displacements as large as classical thermal motion's, the cubic forces are 30% of the harmonic ones. The strongest bonds set that figure, which says little of a loosely held atom. Over all the modes, most of which carry little heat, the phonons' widths are on average 19.8% of their frequencies, and would be 9.7% without four-phonon scattering. Four-phonon collisions make 48% of the scattering of those that carry the heat.", "Half of the heat is carried by phonons below 20 cm⁻¹, and nine tenths below 45, in a spectrum that reaches 273 and whose widest gap runs from 195 to 233. Half is carried by free paths of over 5.8 nm, in modes that hold 0.33% of the heat capacity. Half is carried by phonons that are faster than 1.1 km/s, and half by those that live longer than 4.2 ps. These medians follow whichever modes still carry the heat, so more scattering can raise them.", "By frequency, in steps of 10 cm⁻¹ from zero, the shares of the heat are 20, 29, 21, 17, 4, 1, 1 and 2%, with 5% above 80. By branch, counted from the lowest at each wavevector, the first 6 carry 29, 20, 15, 1, 2 and 1%, and the other 48 together 33%.", "These are the 8 modes with the largest shares of the heat on this mesh of 343 wavevectors, each with its number of equivalent wavevectors, its frequency, speed and lifetime, and their joint share: branch 2 at q = (1/7, 0, 0), ×6, 11 cm⁻¹, 1.5 km/s, 24 ps, 13.9%; branch 3 at q = (1/7, 0, 0), ×6, 21 cm⁻¹, 2.7 km/s, 4.7 ps, 9.3%; branch 1 at q = (1/7, 0, 1/7), ×12, 10 cm⁻¹, 1.1 km/s, 14 ps, 7.6%; branch 1 at q = (1/7, 0, 0), ×6, 8 cm⁻¹, 1.1 km/s, 17 ps, 5.8%; branch 1 at q = (1/7, 0, 2/7), ×12, 14 cm⁻¹, 1.1 km/s, 8.7 ps, 3.5%; branch 11 at q = (1/7, 1/7, 1/7), ×12, 35 cm⁻¹, 1.9 km/s, 2.7 ps, 3.2%; branch 3 at q = (1/7, 0, 1/7), ×12, 23 cm⁻¹, 2.5 km/s, 1.1 ps, 2.8%; branch 11 at q = (1/7, 1/7, 0), ×6, 35 cm⁻¹, 1.8 km/s, 4.1 ps, 2.3%. The modes nearest Γ also stand for the longer waves that the mesh misses, so their shares, and those of the lowest frequencies, depend on the mesh. The four-phonon rates are sampled at random, so the lifetime and share of a mode that is scattered mostly that way can be far off.", "It would be 78% higher without four-phonon scattering, the same with one isotope of each element, and the same by relaxation times. Tunnelling between modes gives 55% of it, or 0.13 W/(m K), which is left out of the shares of the heat above. Our own correction for the longest sound waves, which phono3py's mesh samples poorly, gives 9% of the conductivity. In grains of 100 nm, whose walls scatter every phonon, it is 0.22 W/(m K), or 92% as much. That includes 0.13 W/(m K) of tunnelling, which was calculated again with the walls' scattering added to the modes' widths. Of the heat in those grains, tunnelling aside, half is carried below 21 cm⁻¹ and nine tenths below 52, and the lowest three branches carry 60%. With tunnelling, the conductivity within such a grain is 0.27 W/(m K) along a, 0.27 along b and 0.14 along c. Tunnelling isn't calculated again for the mean values without four-phonon scattering and with one isotope of each element, but is held at 0.13 W/(m K).", "By the fitted force constants, the lowest optical mode at Γ is 24 cm⁻¹, moving the atoms mostly along c, with 93% of its kinetic energy on Hg; and the lowest mode of the waves that double the cell, at A, is 19 cm⁻¹, moving the atoms mostly perpendicular to c, with 66% of its kinetic energy on Hg and 21% on Se (16% on Se2). Under 40 cm⁻¹ the fit can be off by tens of cm⁻¹, and can hide a weak instability. A mode can be low because its atoms are heavy, so these shares needn't show which atom is held most loosely.", "At 600 K its phonons are strongly damped. Heat then also shifts their frequencies, which is left out, and can change the value by a third or more.", "A separate calculation of its harmonic spectrum, by frozen waves, found no imaginary mode at its own wavevectors.", "The remaining notes are on the crystal's structure and ground state.", "The ground state's band edges weren't searched for again with spin–orbit coupling, so its gap with that may be too wide."]}, "run_times": {"this_property": ["Drawing of randomly displaced supercells: 2 s on 4 vCPUs (AMD EPYC).", "r²SCAN+rVV10 single point, 82 runs: from 20 s (72 atoms, 3 k-points) to 69 s (90 atoms, 6 k-points) on 16 vCPUs (AMD EPYC), summing to 53 min.", "r²SCAN DFPT permittivity and Born charges with their ground state (18 atoms, 48 k-points, 100-point k-mesh for the density and further k-points of its own for the field's response): 2.0 min on 16 vCPUs (AMD EPYC).", "phono3py and FourPhonon, phonon Boltzmann transport with three-phonon scattering and randomly sampled four-phonon processes, after a fit of force constants to given forces (18 atoms, 343 three-phonon q-points): 2.6 min on 16 vCPUs (AMD EPYC).", "Together these used 15 vCPU-hours."]}}